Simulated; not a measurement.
{"formula": "POF", "space_group": "P2_1", "property": "refractive index and optical absorption", "method": {"name": "r²SCAN+rVV10 by independent particles, moved to HSE06's gap, without excitons, local fields, phonons or spin–orbit coupling", "program": "dft", "known_error": "In our tests on 54 crystals with direct gaps over 1.2 eV, it missed the refractive index measured below the gap by 3% on average, while Abbe numbers were about a quarter too high, and absorption near the edge was often only half the measured."}, "notes": ["Local fields would lower the index and the absorption most for light polarised perpendicular to its chains.", "The remaining notes are on the crystal's structure and ground state.", "The gap in r²SCAN+rVV10 is typically 20 to 30% too narrow, by our tests."], "caution": "The crystal's structure or ground state is in some doubt; see the notes after the results.", "structure": {"cell": {"a": 4.545, "b": 4.298, "c": 4.873, "beta": 106.96}, "sites": [["P", "2a", 0.0522, 0, 0.2215], ["O", "2a", 0.1312, 0.7855, 0.9685], ["F", "2a", 0.3848, 0.1521, 0.323]], "relaxed_in": "r²SCAN+rVV10", "starting_structure": "a calculated one from the Alexandria database"}, "values": {"refractive_index_at_long_wavelengths": 1.66, "electronic_permittivity": 2.74, "refractive_index_at_589_nm": 1.68, "refractive_index_at_589_nm_by_polarisation": {"at 10° from a": 1.6, "at 27° from c": 1.7, "along b": 1.75}, "birefringence_at_long_wavelengths": 0.133, "birefringence_at_589_nm": 0.152, "abbe_number": 34, "onset_of_direct_absorption_at_1_per_μm_eV": 5.22, "onset_above_band_gap_eV": 0.02, "onset_of_direct_absorption_at_10_per_μm_eV": 5.25, "direct_absorption_at_589_nm_per_μm": 0, "efficiency_of_an_ideal_solar_cell_0.5_μm_thick_by_direct_absorption_percent": 0.0}, "ground_state": {"method": "r²SCAN+rVV10", "program": "dft", "energy_above_hull_meV_per_atom": 127, "magnetic_order": "none"}, "notes_on_the_results": {"notes": ["Every transition is moved up by 0.99 eV, which makes the least direct gap 5.22 eV, as in HSE06. The band gap in HSE06 is 5.20 eV, and without phonons nothing is absorbed between the two.", "The transition across r²SCAN+rVV10's least direct gap, at Γ, is allowed: its Kane energy 2|p|²/m is 3.14 eV, as a mean over polarisations.", "Some polarisation reaches 1 per μm at 5.22 eV, and at 5.44 eV all of them do, a spread of 0.22 eV. The first polarisation lies along b and the last at 3° from a, 90° apart.", "Up to 12 eV, the mean ε₂, smoothed by 0.1 eV, has peaks of 3.1 at 7.4 eV, 2.1 at 8.6 eV, 2.1 at 9.3 eV and 1.6 at 10.7 eV.", "The onsets share the error of HSE06's gap. In our tests on crystals other than halides to which it gave 4 to 6 eV, HSE06 missed 14 measured band gaps by 0.4 eV on average, nearly always too narrow, and 28 edges of absorption by as much, either way.", "The remaining notes are on the crystal's structure and ground state.", "The crystal's relaxation moved far from the starting structure.", "The crystal's relaxation began in space group P1 with 6 atoms in the primitive cell, and ended within 0.03 Å of the higher symmetry of space group P2_1."]}, "run_times": {"this_property": ["HSE06 single point with band energies (6 atoms, 64 k-points, bands at 5 k-points): 7 s on 16 vCPUs (AMD EPYC).", "r²SCAN+rVV10 single point with independent-particle optics (6 atoms, 180 k-points, 45-point k-mesh for the optics, 38 bands, k·p interpolation between the k-points): 18 s on 4 vCPUs (AMD EPYC).", "r²SCAN+rVV10 single point with independent-particle optics (6 atoms, 180 k-points, 1 k-point for the optics, 12 empty bands): 15 s on 4 vCPUs (AMD EPYC).", "Together these used 4.1 vCPU-minutes."]}}